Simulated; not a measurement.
{"formula": "V5CrMn4", "space_group": "P4/mmm", "property": "orbital make-up of the electronic states", "method": {"name": "r²SCAN, with Löwdin's projections of the states", "program": "our DFT code", "known_error": "In our tests on 61 crystals, our DFT code and VASP agreed within 0.05 eV on a centre and 1 point on a share nine times in ten, but another choice of orbitals often changes a share by 10 to 60% of itself, and typically moves a centre by 0.1 eV, or by 0.3 for an early metal's d and 0.7 for a metal's p."}, "notes": ["Our DFT code projects the states on free atoms' orbitals, made orthogonal by Löwdin's method, and our own script averages over energy, so counts and shares are approximate.", "A shell's centre is the mean energy of the middle 80% of its filled states, over all its element's atoms, and its marks are the means around their 10% and 90% points. Its count includes its share of the bonds, so a formally empty shell has one too.", "Energies are from the Fermi level, and states are counted down to −12 eV, or −17 for V 3d and Cr 3d. A shell may have gaps between its marks, so its centre is a mean and needn't be a level. Weight in a distant band can pull a mark far out, and the centre too.", "Densities of states are of both spins, and are converged to about 5%, except beside narrow peaks and in dips. Those at the Fermi level are averaged over about 0.1 eV, so beside a steep edge they take in its tail.", "The rest of the states lies in shells that aren't named, such as most elements' outer s, or in no orbital, as between the atoms. Most metals' empty p shells aren't projected on, so their neighbours' counts and shares take in part of that weight.", "The remaining notes are on the crystal's structure and ground state.", "r²SCAN puts the magnetic metals Cr, Fe and Co too low in energy beside many of their compounds, so one that has been made can seem unstable, most of all where that element is among its competing phases.", "r²SCAN can give a metal moments that are too large, or that the real one lacks, and can choose the wrong order.", "r²SCAN's large moments on V made several metals' volumes over 5% too large in our tests."], "values": {"filled_shells": {"V 3d": {"electrons_per_atom": 3.9, "centre_eV": -1.92, "lower_mark_eV": -3.6, "upper_mark_eV": -0.6}, "Cr 3d": {"electrons_per_atom": 5.2, "centre_eV": -1.66, "lower_mark_eV": -3.2, "upper_mark_eV": -0.7}, "Mn 3d": {"electrons_per_atom": 5.8, "centre_eV": -2.43, "lower_mark_eV": -3.7, "upper_mark_eV": -1.0}}, "states_at_the_fermi_level_per_eV_per_atom": 0.43, "mean_states_per_eV_per_atom_in_ranges_from_the_fermi_level": {"−1.5 to 0 eV": 1.13, "−0.3 to 0 eV": 0.45, "0 to 0.3 eV": 0.49, "0 to 1.5 eV": 0.75}, "shares_at_the_fermi_level_percent": {"V 3d": 49, "Mn 3d": 25, "Cr 3d": 5, "the rest": 20}, "states_at_the_fermi_level_per_eV_per_atom_of_its_element": {"V 3d": 0.42, "Cr 3d": 0.23, "Mn 3d": 0.27}}, "structure": {"cell": {"a": 2.962, "c": 14.757}, "sites": [["V", "1a", 0, 0, 0], ["V", "2g", 0, 0, 0.201], ["V", "2g", 0, 0, 0.4013], ["Cr", "1d", 0.5, 0.5, 0.5], ["Mn", "2h", 0.5, 0.5, 0.1002], ["Mn", "2h", 0.5, 0.5, 0.3001]], "relaxed_in": "r²SCAN", "starting_structure": "a calculated one from the Open Quantum Materials Database"}, "ground_state": {"method": "r²SCAN", "program": "our DFT code", "energy_above_hull_meV_per_atom": 4, "magnetic_order": "ferrimagnetic"}, "notes_on_the_results": {"notes": ["Within 1.5 eV of the Fermi level the density of states, per eV and atom and averaged over about 0.1 eV, is highest (1.70) at the upper end of that range. Within 1.5 eV of the Fermi level it is lowest (0.42) at −0.05 eV."]}, "run_times": {"this_property": ["Our DFT code, r²SCAN single point with density of states (10 atoms, 432 k-points, 2,420-point k-mesh for the density of states, spin-polarised): 42 s on 16 vCPUs (AMD EPYC)."]}}